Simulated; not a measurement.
{"material": "amorphous SiO₂/largely crystalline HfO₂ with an oxide layer of 50% Mo and 50% Zr", "family": "dipole layers between amorphous silica and largely crystalline hafnia", "design": {"dopant": "Zr", "codopant": "Mo", "share": 50}, "added_cations_1e14_per_cm2": {"Mo": 3.63, "Zr": 3.63}, "method": "Learned potentials made this structure. NEP89 quenched the two films, and PET-MAD relaxed them, and then, with every mass set to 25 u, melted the middle of the stack at 5000 K, held it at 3200 K for 4.5 ps, cooled it to 1400 K in 9 ps and then to 100 K, and relaxed it. r²SCAN at 500 eV (PAW, Γ point, dipole correction) then relaxed it for up to 12 steps, towards 0.12 eV/Å. Atoms tagged 0 stayed where the potentials put them, and those tagged 2 moved as one body. The undoped stacks' and crystalline oxides' values were calculated beforehand in the DFT code, with the same PAW files. A threshold shift is the vacuum step of a blank, which is the same stack with a layer of HfO₂, less this stack's.", "check_against_measurements": "This method missed its check: for six elements, differences between mean shifts were 0.32 V off, where 0.25 was allowed and predicting no change gives 0.44. That supports a large change's direction, and not its size. The other quantities are unchecked. No measured shift was compared for Mo. No measured shift was compared for Zr.", "limits": "There is no silicon channel, gate metal or fixed charge, and the layer was put at the interface by hand. The potentials have no explicit long-range electrostatics. PET-MAD's energies favour large dipoles more than r²SCAN's do, so it probably exaggerates differences between layers. The slab's free faces can set its gap. The melt's height is fixed by an assumed volume for each oxide, which the added thickness mostly repeats.", "note": "This is one small glass. Its step scatters from glass to glass by 0.6 to 1.2 V, depending on the layer, so only the mean of many is a prediction. A state's shares are as the DFT code divides it among the atoms, and another division would give other shares.", "zero_of_the_shifts": "The blank only adds HfO₂ to HfO₂, which should shift nothing, yet its vacuum step lies 0.26 ± 0.05 V from that of the stack with no layer, for an unknown cause. So the zero of these shifts is unsure by about that much, and those from the blank were mostly more negative than the measured ones. This layer's mean shift is negative from the blank and positive from the stack with no layer, so the calculation doesn't show which way it moves a threshold.", "threshold_shift_of_all_cells_V": {"mean": -0.153, "standard_error": 0.071, "cells": 123, "mean_from_the_stack_with_no_layer": 0.115}, "r2SCAN": {"vacuum_step_hafnia_less_silica_eV": -1.084, "slab_gap_eV": 1.935, "highest_filled_state_shares": {"Si": 0.0, "O": 0.95, "Hf": 0.05, "Zr": 0.0, "Mo": 0.0}, "lowest_empty_state_shares": {"Si": 0.0, "O": 0.38, "Hf": 0.01, "Zr": 0.05, "Mo": 0.55}, "threshold_shift_V": -0.998, "largest_force_left_eV_per_angstrom": 0.1, "dopants": {"Mo": {"effective_coordination_number": 4.09, "oxygen_bond_angstrom": 1.794, "share_of_its_oxygens_on_Si": 0.12, "share_of_its_oxygens_on_Hf": 0.35}, "Zr": {"effective_coordination_number": 5.16, "oxygen_bond_angstrom": 2.053, "share_of_its_oxygens_on_Si": 0.27, "share_of_its_oxygens_on_Hf": 0.41}}, "Si_O_Si_bridges": 43, "oxygens_on_one_Si": 10, "O_O_bonds": 0}, "structure_from_the_learned_potentials": {"cell_angstrom": [10.5, 10.5, 30.0], "elements": "Si Si Si O O Si O Si O O O O O Si O Si O Si O O O Si O O Si O O O O O Si Si Si O Si Si O Si O O O O Si O Si O O O O O Si Si O O O Si Si O O O Si O O Si O O O O O O O O Hf O O O Hf O O O O O O O O O O O Hf Hf O O O O Hf O Hf Hf Hf Hf Hf O O O O Hf O Hf O Hf Hf O O O O Hf O O Hf O Hf Hf Hf O O Hf Hf O Hf Hf O O O O Hf O O O O O O O O O O O O O Zr O O O O O O O Zr Mo Mo O Zr O O O O Mo O O O Zr O Mo", "tags": "1000001001111010101000100000111111001100000110100011111111101111011010001222122122122221111112211121212112121222112111222112211122122121112212211111111111111111111111111111", "positions_angstrom": [[3.111, 6.728, 11.683], [4.351, 6.326, 8.746], [2.448, 8.462, 7.897], [2.838, 4.144, 6.057], [7.627, 9.33, 5.199], [5.653, 1.527, 7.646], [5.066, 0.87, 8.967], [7.677, 0.293, 5.893], [6.146, 0.677, 6.327], [9.052, 3.682, 14.58], [8.015, 7.661, 12.216], [4.83, 3.671, 10.876], [3.987, 6.545, 10.325], [7.079, 5.138, 5.999], [8.123, 10.347, 11.675], [1.261, 4.443, 6.306], [2.33, 3.527, 10.089], [0.442, 7.311, 6.247], [4.857, 9.434, 10.63], [1.574, 8.473, 6.513], [0.241, 3.421, 5.505], [9.214, 2.897, 5.822], [8.977, 5.261, 11.917], [8.537, 1.519, 5.163], [8.112, 7.9, 5.829], [5.745, 7.101, 8.587], [7.882, 7.853, 7.45], [10.353, 6.924, 7.698], [10.278, 3.804, 10.232], [0.126, 0.414, 11.662], [0.389, 7.202, 9.238], [9.191, 0.982, 11.21], [8.679, 6.66, 11.163], [1.237, 5.95, 9.816], [7.291, 6.694, 8.439], [4.309, 4.074, 6.735], [6.172, 9.308, 12.996], [7.761, 9.165, 12.702], [3.362, 9.729, 8.245], [4.557, 2.524, 7.048], [8.149, 4.062, 5.438], [8.451, 0.153, 7.311], [8.473, 1.536, 8.18], [9.847, 7.523, 10.424], [4.004, 10.367, 9.577], [7.405, 5.312, 7.591], [1.346, 8.499, 9.101], [3.285, 7.091, 7.811], [7.002, 2.208, 8.249], [9.685, 7.836, 5.395], [5.035, 10.082, 12.133], [9.748, 3.826, 11.764], [7.748, 6.329, 9.912], [2.74, 5.201, 12.056], [8.88, 2.448, 11.89], [0.134, 4.056, 14.488], [5.125, 2.669, 12.16], [9.073, 1.154, 9.616], [3.452, 8.272, 17.838], [4.376, 4.826, 8.17], [3.254, 3.823, 11.378], [2.176, 7.329, 15.606], [3.505, 2.731, 12.588], [1.092, 4.368, 9.502], [0.984, 4.418, 7.926], [2.764, 0.439, 10.422], [6.259, 3.387, 13.037], [9.368, 2.627, 7.42], [6.034, 7.472, 16.776], [7.318, 6.586, 5.265], [1.026, 5.926, 5.669], [5.529, 4.662, 5.81], [1.11, 9.863, 20.758], [3.772, 6.368, 23.015], [6.259, 1.122, 24.774], [3.772, 9.868, 23.017], [6.634, 2.888, 20.696], [6.302, 6.369, 22.817], [1.055, 6.364, 22.838], [5.337, 2.89, 19.078], [6.258, 4.62, 24.771], [3.46, 1.115, 24.835], [2.717, 10.467, 19.785], [8.699, 8.116, 24.837], [1.014, 4.615, 24.794], [6.259, 8.125, 24.767], [9.029, 2.862, 23.023], [6.816, 2.741, 16.808], [6.67, 9.74, 20.62], [0.555, 6.344, 16.826], [5.247, 8.064, 21.228], [7.767, 4.698, 20.77], [5.241, 6.362, 19.104], [6.301, 9.875, 22.813], [2.311, 6.366, 24.418], [10.103, 4.614, 17.374], [3.815, 8.023, 19.753], [9.394, 4.409, 19.336], [10.146, 1.113, 23.318], [9.225, 1.097, 19.52], [7.552, 9.867, 24.402], [4.046, 9.284, 15.32], [1.056, 9.867, 22.837], [8.134, 2.815, 19.231], [4.908, 4.659, 17.272], [2.311, 2.864, 24.417], [4.799, 0.817, 17.181], [10.144, 4.613, 23.32], [10.295, 8.161, 21.08], [7.552, 6.366, 24.404], [2.311, 9.866, 24.418], [9.028, 9.864, 23.021], [2.856, 6.136, 20.01], [0.041, 9.895, 19.041], [6.304, 2.865, 22.815], [3.784, 4.623, 19.137], [8.674, 9.31, 14.074], [5.082, 1.208, 21.125], [7.552, 2.863, 24.404], [3.459, 8.116, 24.834], [4.89, 4.618, 23.298], [1.243, 3.304, 17.366], [6.504, 6.247, 20.743], [1.056, 2.86, 22.835], [3.774, 2.867, 23.019], [1.043, 6.476, 20.785], [3.732, 1.634, 19.701], [2.832, 3.241, 20.218], [4.889, 8.12, 23.296], [4.892, 1.118, 23.298], [3.212, 2.682, 17.757], [1.015, 8.117, 24.795], [8.698, 4.613, 24.835], [5.163, 4.598, 21.09], [10.145, 8.116, 23.32], [2.125, 5.079, 17.718], [10.333, 0.935, 21.168], [7.632, 1.063, 20.919], [1.016, 1.117, 24.795], [8.702, 1.112, 24.836], [10.455, 6.477, 19.068], [9.029, 6.365, 23.025], [3.458, 4.617, 24.833], [7.67, 7.888, 20.326], [4.77, 2.86, 15.221], [1.998, 7.886, 11.549], [1.445, 9.261, 13.895], [7.502, 1.27, 14.639], [7.192, 3.326, 14.743], [7.745, 5.732, 18.373], [5.296, 9.546, 19.175], [0.426, 3.829, 12.884], [0.343, 5.575, 15.001], [6.952, 5.215, 15.703], [7.01, 9.749, 16.48], [8.027, 9.988, 19.035], [9.295, 8.31, 18.951], [6.369, 5.831, 17.243], [5.044, 2.569, 16.883], [5.509, 1.122, 11.947], [4.994, 9.27, 17.153], [0.992, 3.048, 15.433], [9.716, 7.822, 17.05], [10.45, 4.76, 21.044], [3.774, 7.232, 13.158], [2.875, 8.35, 14.372], [0.108, 2.6, 18.864], [3.589, 9.95, 12.848], [9.51, 0.547, 16.513], [1.787, 9.869, 11.771], [2.295, 8.223, 21.015], [8.274, 10.439, 15.502]]}, "structure_after_r2SCAN": {"cell_angstrom": [10.5, 10.5, 30.0], "elements": "Si Si Si O O Si O Si O O O O O Si O Si O Si O O O Si O O Si O O O O O Si Si Si O Si Si O Si O O O O Si O Si O O O O O Si Si O O O Si Si O O O Si O O Si O O O O O O O O Hf O O O Hf O O O O O O O O O O O Hf Hf O O O O Hf O Hf Hf Hf Hf Hf O O O O Hf O Hf O Hf Hf O O O O Hf O O Hf O Hf Hf Hf O O Hf Hf O Hf Hf O O O O Hf O O O O O O O O O O O O O Zr O O O O O O O Zr Mo Mo O Zr O O O O Mo O O O Zr O Mo", "tags": "1000001001111010101000100000111111001100000110100011111111101111011010001222122122122221111112211121212112121222112111222112211122122121112212211111111111111111111111111111", "positions_angstrom": [[3.118, 6.747, 11.702], [4.351, 6.326, 8.746], [2.448, 8.462, 7.897], [2.838, 4.144, 6.057], [7.627, 9.33, 5.199], [5.653, 1.527, 7.646], [5.056, 0.876, 8.967], [7.677, 0.293, 5.893], [6.146, 0.677, 6.327], [8.971, 3.697, 14.633], [8.009, 7.663, 12.217], [4.848, 3.699, 10.959], [3.981, 6.547, 10.329], [7.079, 5.138, 5.999], [8.153, 10.343, 11.739], [1.261, 4.443, 6.306], [2.371, 3.559, 10.069], [0.442, 7.311, 6.247], [4.868, 9.454, 10.643], [1.574, 8.473, 6.513], [0.241, 3.421, 5.505], [9.214, 2.897, 5.822], [9.007, 5.274, 11.904], [8.537, 1.519, 5.163], [8.112, 7.9, 5.829], [5.745, 7.101, 8.587], [7.882, 7.853, 7.45], [10.353, 6.924, 7.698], [10.325, 3.761, 10.276], [0.14, 0.464, 11.664], [0.382, 7.206, 9.238], [9.184, 0.996, 11.23], [8.683, 6.67, 11.162], [1.207, 5.948, 9.83], [7.291, 6.694, 8.439], [4.309, 4.074, 6.735], [6.158, 9.306, 13.009], [7.748, 9.154, 12.741], [3.362, 9.729, 8.245], [4.557, 2.524, 7.048], [8.149, 4.062, 5.438], [8.451, 0.153, 7.311], [8.473, 1.536, 8.18], [9.841, 7.546, 10.42], [4.0, 10.366, 9.583], [7.405, 5.312, 7.591], [1.35, 8.489, 9.098], [3.285, 7.091, 7.811], [7.002, 2.208, 8.249], [9.685, 7.836, 5.395], [5.028, 10.095, 12.151], [9.748, 3.822, 11.794], [7.753, 6.332, 9.91], [2.719, 5.22, 12.057], [8.853, 2.459, 11.904], [0.076, 4.0, 14.57], [5.084, 2.675, 12.237], [9.042, 1.147, 9.631], [3.414, 8.116, 17.962], [4.376, 4.826, 8.17], [3.254, 3.843, 11.39], [2.151, 7.285, 15.638], [3.451, 2.734, 12.593], [1.097, 4.365, 9.505], [0.984, 4.418, 7.926], [2.768, 0.422, 10.449], [6.157, 3.381, 13.195], [9.368, 2.627, 7.42], [6.034, 7.416, 17.003], [7.318, 6.586, 5.265], [1.026, 5.926, 5.669], [5.529, 4.662, 5.81], [1.11, 9.687, 20.918], [3.775, 6.191, 23.17], [6.262, 0.945, 24.929], [3.775, 9.691, 23.172], [6.63, 2.729, 20.85], [6.305, 6.192, 22.973], [1.058, 6.187, 22.994], [5.362, 2.76, 19.218], [6.261, 4.443, 24.927], [3.463, 0.937, 24.99], [2.76, 10.202, 19.944], [8.702, 7.939, 24.993], [1.017, 4.438, 24.95], [6.262, 7.948, 24.923], [9.032, 2.684, 23.178], [6.786, 2.606, 16.914], [6.651, 9.6, 20.774], [0.536, 6.222, 16.971], [5.215, 7.887, 21.372], [7.75, 4.558, 20.89], [5.223, 6.178, 19.232], [6.304, 9.698, 22.969], [2.314, 6.188, 24.573], [10.054, 4.494, 17.492], [3.784, 7.857, 19.896], [9.386, 4.249, 19.474], [10.149, 0.936, 23.473], [9.229, 0.938, 19.693], [7.555, 9.689, 24.557], [3.995, 9.265, 15.434], [1.059, 9.689, 22.992], [8.126, 2.651, 19.399], [4.862, 4.484, 17.415], [2.314, 2.687, 24.573], [4.662, 0.732, 17.61], [10.146, 4.436, 23.475], [10.287, 8.0, 21.236], [7.555, 6.189, 24.56], [2.314, 9.688, 24.574], [9.031, 9.687, 23.176], [2.842, 5.931, 20.163], [0.041, 9.733, 19.204], [6.306, 2.687, 22.97], [3.742, 4.386, 19.305], [8.598, 9.258, 14.151], [5.114, 0.979, 21.219], [7.554, 2.686, 24.559], [3.462, 7.938, 24.989], [4.893, 4.441, 23.454], [1.182, 3.178, 17.446], [6.47, 6.087, 20.908], [1.059, 2.683, 22.991], [3.777, 2.69, 23.174], [1.035, 6.298, 20.937], [3.824, 1.333, 19.712], [2.903, 2.913, 20.333], [4.892, 7.942, 23.451], [4.894, 0.941, 23.453], [3.157, 2.619, 17.858], [1.018, 7.94, 24.95], [8.701, 4.436, 24.991], [5.154, 4.432, 21.247], [10.148, 7.939, 23.475], [2.06, 4.95, 17.839], [10.356, 0.774, 21.322], [7.648, 0.905, 21.092], [1.018, 0.94, 24.95], [8.704, 0.935, 24.992], [10.457, 6.322, 19.222], [9.032, 6.188, 23.181], [3.461, 4.44, 24.988], [7.644, 7.717, 20.483], [4.712, 2.59, 15.371], [2.016, 7.917, 11.541], [1.446, 9.253, 13.928], [7.516, 1.246, 14.695], [7.133, 3.283, 14.873], [7.716, 5.564, 18.475], [5.297, 9.339, 19.307], [0.379, 3.81, 12.961], [0.327, 5.495, 15.129], [6.81, 5.126, 15.85], [6.877, 9.783, 16.548], [8.012, 9.839, 19.197], [9.278, 8.154, 19.141], [6.3, 5.744, 17.428], [5.012, 2.46, 17.049], [5.497, 1.14, 11.991], [4.91, 9.177, 17.291], [0.89, 2.948, 15.504], [9.69, 7.679, 17.234], [10.437, 4.582, 21.183], [3.761, 7.226, 13.192], [2.859, 8.326, 14.434], [0.083, 2.461, 18.968], [3.598, 9.953, 12.888], [9.451, 0.408, 16.614], [1.79, 9.89, 11.831], [2.274, 8.024, 21.166], [8.2, 10.381, 15.582]]}, "run_times": ["melt and quench of 2 cells with the learned potential PET-MAD, 64 runs (172 atoms): 2,144 to 6,633 s each on 4 vCPUs (AMD EPYC, Intel Xeon).", "r²SCAN relaxation, 127 runs (172 atoms): 118 to 975 s each on 16 vCPUs (AMD EPYC, Intel Xeon).", "HSE06 single point, 4 runs (172 atoms): 532 to 841 s each on 16 vCPUs (AMD EPYC)."]}